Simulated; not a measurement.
{"formula": "TiCoSb", "space_group": "F-43m", "property": "relaxed structure and ground state", "method": {"name": "revTPSS", "program": "VASP 6.6.1", "in_general": "The crystal is relaxed with density functional theory in VASP, a plane-wave PAW code, using revTPSS, a meta-GGA functional, with spin. DFT starts from a learned potential's guess (PET-MAD or PET-OMat) where that lies near the starting structure, and from the starting structure too where the guess goes far. A few collinear magnetic orders are tried wherever a moment survives, and the relaxation keeps the starting symmetry unless such an order lowers it. All this is at 0 K, for perfectly ordered crystals, without zero-point energy, spin–orbit coupling, a Hubbard U or long-range dispersion forces. VASP gives the energies, forces and stresses, and our own optimiser moves the atoms and the cell, with the stress corrected for the finite cutoff.", "caveats": ["In our tests this functional took one or more elements, which it isn't run on, to energies that seem too low by over 0.1 eV per atom. A compound could do the same."]}, "values": {"volume_Å3_per_atom": 16.43, "density_g_per_cm3": 7.7, "formation_energy_eV_per_atom": -0.673, "band_gap_eV": 1.09, "least_direct_gap_eV": 1.85, "magnetic_order": "none"}, "structure": {"cell": {"a": 5.821}, "sites": [["Ti", "4a", 0, 0, 0], ["Co", "4c", 0.25, 0.25, 0.25], ["Sb", "4b", 0.5, 0.5, 0.5]], "relaxed_in": "revTPSS", "starting_structure": "a calculated one from the Materials Project", "before_relaxation": {"space_group": "F-43m", "cell": {"a": 5.857}, "sites": [["Ti", "4a", 0, 0, 0], ["Co", "4c", 0.25, 0.25, 0.25], ["Sb", "4b", 0.5, 0.5, 0.5]]}}, "notes_on_the_results": {"notes": ["Relaxed TiCoSb: space group F-43m, 3 atoms in the primitive cell, 16.43 Å³ per atom, 7.70 g/cm³", "Neighbours: Ti has 4 Co at 2.52 Å and 6 Sb at 2.91 Å. Co has 4 Sb at 2.52 Å and 4 Ti at 2.52 Å. Sb has 4 Co at 2.52 Å and 6 Ti at 2.91 Å.", "Formation energy: −0.673 eV per atom, from ω-Ti (space group P6/mmm; revTPSS puts this form 11 meV per atom lower than hcp Ti), ferromagnetic hcp Co (space group P6_3/mmc) and rhombohedral Sb (space group R-3m).", "Magnetism: no moments survive from a start with parallel spins.", "Band gap (revTPSS): 1.09 eV, indirect, from Γ to X. The least direct gap is 1.85 eV, at a point near k = (0.28, 0.17, 0). Here k is in the reciprocal axes of the conventional cell."]}, "run_times": {"this_calculation": ["VASP, revTPSS single point, 2 runs (3 atoms): 56 s (5×5×5 k-mesh, spin-polarised, light settings) and 62 s (7×7×7 k-mesh) on 4 vCPUs (AMD EPYC).", "The learned potential PET-OMat, finite-difference Hessian to precondition DFT's relaxation, 2 runs (3 atoms): 9 to 14 s each on 4 vCPUs (AMD EPYC).", "VASP, revTPSS relaxation, 2 runs (3 atoms): 60 s (5×5×5 k-mesh, 2 steps) and 2.1 min (7×7×7 k-mesh, 3 steps) on 4 vCPUs (AMD EPYC).", "VASP, revTPSS single point with band energies (3 atoms, 6×6×6 k-mesh, bands at 90 k-points): 3.5 min on 4 vCPUs (AMD EPYC).", "Together these used 36 vCPU-minutes."]}}